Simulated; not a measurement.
{"formula": "Nb2CSe2", "space_group": "R-3m", "property": "relaxed structure and formation energy", "method": {"name": "r²SCAN+rVV10", "program": "dft", "known_error": "On layered crystals in our tests, it missed measured formation enthalpies by 0.08 eV per atom and volumes by 1.9% on average. Its competing phases and elements may have used any of our builds. Put on one zero, their energies agreed within 0.13 meV per atom in nine of ten, but about one magnetic run in fifty ended in another state."}, "notes": ["A learned potential took the relaxation's first steps, and DFT finished it. No distortion of lower symmetry was looked for, except any that an order of spins or orbitals brings, so the crystal may be unstable against one.", "The hull is built from a list of measured and predicted phases of these elements, in the same method. Most of those were relaxed by a learned potential and then loosely by DFT, which in a few left the potential's cell as it was.", "In our tests the cohesive energies of 22 transition metals missed by 0.4 eV per atom on average, and a compound carries its elements' errors in proportion.", "The states at the Fermi level are averaged over about 0.1 eV.", "The formation energy is relative to bcc Nb, graphite and trigonal Se."], "values": {"formation_energy_eV_per_atom": -0.921, "energy_above_hull_meV_per_atom": 12, "cohesive_energy_eV_per_atom": 6.25, "band_gap_eV": 0.0, "states_at_fermi_level_per_eV_per_atom": 0.2, "unenhanced_sommerfeld_coefficient_mJ_per_K2_per_mol_of_atoms": 0.48, "density_g_per_cm3": 6.75, "volume_Å3_per_atom": 17.5, "magnetic_order": "none", "dimensions_of_bonding": 2, "is_polar": false, "nearest_neighbours_Å": {"Nb–C": 2.24, "Nb–Se": 2.62}, "neighbours": {"Nb": "3 C at 2.24 Å, 3 Se at 2.62 Å and 3 Nb at 3.01 Å [NbC₃Se₃ octahedron, angles 79 to 96°]", "C": "6 Nb at 2.24 Å", "Se": "3 Nb at 2.62 Å"}, "lowest_mixture_of_other_formulas": [{"formula": "Nb5Se8", "space_group": "P6_3/mmc", "share_of_atoms": 0.65, "formation_energy_eV_per_atom": -1.054, "structure_is_by_analogy": true}, {"formula": "NbC", "space_group": "Fm-3m", "share_of_atoms": 0.3, "formation_energy_eV_per_atom": -0.667, "structure_is_from": "the Materials Project"}, {"formula": "C", "share_of_atoms": 0.05}], "energy_above_that_mixture_meV_per_atom": -36}, "structure": {"cell": {"a": 3.326, "c": 27.407}, "sites": [["Nb", "6c", 0, 0, 0.3757], ["C", "3a", 0, 0, 0], ["Se", "6c", 0, 0, 0.2259]], "relaxed_in": "r²SCAN+rVV10", "before_relaxation": {"source": "a calculated one, made by putting other elements into a structure from the Materials Project or the Crystallography Open Database and relaxing it with the learned potential PET-OMat", "space_group": "R-3m", "cell": {"a": 3.341, "c": 29.408}, "sites": [["Nb", "6c", 0, 0, 0.373], ["C", "3a", 0, 0, 0], ["Se", "6c", 0, 0, 0.2319]]}}, "notes_on_the_results": {"notes": ["Through its 3 C and 3 Se, Nb shares edges with 9 Nb, and corners with 3 Nb (Nb–C–Nb 180°).", "The strongest bonds, judged by their lengths, form layers, and the shortest contact between those is Se–Se at 3.77 Å.", "The crystal lies 12 meV per atom above another structure of this formula, one from our own calculations in space group P3m1. That structure has a formation energy of −0.933 eV per atom and 17.3 Å³ per atom, and is listed with 5 atoms in its primitive cell. On its own mesh of k-points, that structure's gap is zero in r²SCAN+rVV10.", "No lower state came from starting with parallel spins.", "Its electrons could fill whole bands, but these overlap the next by at least 0.80 eV."]}, "run_times": {"relaxation_and_ground_state": ["r²SCAN+rVV10 single point, 4 runs (5 atoms): from 6 s (432 k-points, spin-polarised, light settings) to 10 s (432 k-points, light settings) on 4 vCPUs (AMD EPYC), summing to 31 s.", "r²SCAN+rVV10 relaxation (5 atoms, 432 k-points, 7 steps): 15 s on 4 vCPUs (AMD EPYC).", "r²SCAN+rVV10 relaxation (5 atoms, 1,323 k-points, 6 steps): 12 s on 16 vCPUs (AMD EPYC).", "r²SCAN+rVV10 single point with band energies (5 atoms, 675 k-points, bands at 276 k-points): 7 s on 16 vCPUs (AMD EPYC).", "Together these used 8.1 vCPU-minutes."]}}